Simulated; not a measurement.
{"formula": "KLiMoO4·H2O", "space_group": "Pbca", "property": "electric field gradients and quadrupole couplings", "method": {"name": "r²SCAN", "program": "dft", "known_error": "In our tests on 74 crystals, 83 quadrupole couplings of various elements lay typically 10% from the measured ones, and within 25% four times in five, though small ones can be far off."}, "notes": ["The gradients are for atoms at rest. Vzz is the tensor's principal value of largest size. A coupling is the size of eQVzz/h, for the isotope's tabulated quadrupole moment Q (Stone, IAEA, INDC(NDS)-0833, 2021). A site's number counts its element's sites in the structure's order.", "Our tests had no ²H. Where water or a CH₃, NH₃ or NH₄ group turns, a measured coupling is an average, and can be far smaller.", "The remaining notes are on the crystal's structure and ground state.", "In a wide-gap oxide of Ti, V, Nb, Ta, Mo or W, the gap in r²SCAN is typically 0 to 15% below the measured edge of absorption, by our tests."], "caution": "Some of these results are doubtful; see the notes after them.", "structure": {"cell": {"a": 7.675, "b": 12.818, "c": 10.601}, "sites": [["K", "8c", 0.1874, 0.133, 0.1969], ["Li", "8c", 0.0127, 0.1766, 0.9314], ["Mo", "8c", 0.0632, 0.6243, 0.8696], ["O", "8c", 0.0327, 0.005, 0.6681], ["O", "8c", 0.0659, 0.1944, 0.5192], ["O", "8c", 0.0809, 0.7027, 0.7324], ["O", "8c", 0.139, 0.6048, 0.447], ["O", "8c", 0.226, 0.1011, 0.9337], ["H", "8c", 0.1611, 0.5293, 0.4436], ["H", "8c", 0.2521, 0.6352, 0.4729]], "relaxed_in": "r²SCAN", "starting_structure": "a measured one from the Crystallography Open Database"}, "values": {"sites": {"K": {"Vzz_1e21_V_per_m2": -0.64, "asymmetry": 0.88, "isotope": "39K", "quadrupole_coupling_size_MHz": 0.936, "highest_NQR_line_MHz": 0.525}, "Li": {"Vzz_1e21_V_per_m2": -0.052, "asymmetry": 0.36, "Vzz_axis": "towards a neighbouring O", "isotope": "7Li", "quadrupole_coupling_size_MHz": 0.05, "highest_NQR_line_MHz": 0.026}, "Mo": {"Vzz_1e21_V_per_m2": -1.78, "asymmetry": 0.87, "isotope": "95Mo", "quadrupole_coupling_size_MHz": 0.949, "highest_NQR_line_MHz": 0.256}, "O1": {"Vzz_1e21_V_per_m2": 0.89, "asymmetry": 0.94, "isotope": "17O", "quadrupole_coupling_size_MHz": 0.549, "highest_NQR_line_MHz": 0.147}, "O2": {"Vzz_1e21_V_per_m2": 2.03, "asymmetry": 0.22, "isotope": "17O", "quadrupole_coupling_size_MHz": 1.26, "highest_NQR_line_MHz": 0.373}, "O3": {"Vzz_1e21_V_per_m2": 1.76, "asymmetry": 0.97, "isotope": "17O", "quadrupole_coupling_size_MHz": 1.09, "highest_NQR_line_MHz": 0.289}, "O4": {"Vzz_1e21_V_per_m2": -12.5, "asymmetry": 0.84, "isotope": "17O", "quadrupole_coupling_size_MHz": 7.71, "highest_NQR_line_MHz": 2.09}, "O5": {"Vzz_1e21_V_per_m2": 2.14, "asymmetry": 0.22, "isotope": "17O", "quadrupole_coupling_size_MHz": 1.32, "highest_NQR_line_MHz": 0.393}, "H1": {"Vzz_1e21_V_per_m2": 3.33, "asymmetry": 0.12, "isotope": "2H", "quadrupole_coupling_size_MHz": 0.23, "highest_NQR_line_MHz": 0.179}, "H2": {"Vzz_1e21_V_per_m2": 3.03, "asymmetry": 0.12, "isotope": "2H", "quadrupole_coupling_size_MHz": 0.21, "highest_NQR_line_MHz": 0.164}}}, "ground_state": {"method": "r²SCAN", "program": "dft", "energy_above_hull_meV_per_atom": 0, "magnetic_order": "none"}, "notes_on_the_results": {"notes": ["Where the asymmetry is near 1, Vzz's sign and axis say little."]}, "run_times": {"this_property": ["r²SCAN single point with electric field gradients (80 atoms, 54 k-points): 37 s on 16 vCPUs (AMD EPYC)."]}}